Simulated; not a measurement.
{"formula": "MnAu2(CN)8·8H2O", "space_group": "P-1", "property": "band gap and magnetic moments under pressure", "method": {"name": "r²SCAN+rVV10, from cells of slightly less and more volume with the shape and atoms relaxed, at 0 K", "program": "dft", "known_error": "In our tests of r²SCAN on nine mostly stiff crystals without moments, the gap's dE/d ln V was on average 1.0 eV from the measured one and its dE/dP 7 meV per GPa, though a soft crystal's error per GPa can be many times that, and those tests say nothing of a magnet's slopes."}, "notes": ["Its molecules, chains or layers are only weakly bound to one another, so the modulus, and any slope per GPa, is rough.", "The slopes leave out spin–orbit coupling, which can change them.", "The remaining notes are on the crystal's structure and ground state.", "Without a U, the gap in r²SCAN+rVV10 of a compound with moments on an open d shell can be several times too narrow.", "r²SCAN+rVV10 can choose the wrong magnetic order, or give one to a crystal that really has none."], "caution": "The crystal's structure or ground state is in some doubt; see the notes after the results.", "values": {"gap_slope_with_pressure_meV_per_GPa": -208, "gap_slope_with_log_volume_eV": 3.23, "least_direct_gap_slope_with_log_volume_eV": 3.15, "log_moment_slope_with_log_volume": -0.02, "hydrostatic_bulk_modulus_GPa": 15.6}, "structure": {"cell": {"a": 6.406, "b": 8.312, "c": 10.249, "alpha": 93.72, "beta": 104.51, "gamma": 99.54}, "sites": [["Mn", "1a", 0, 0, 0], ["Au", "1f", 0.5, 0, 0.5], ["Au", "1g", 0, 0.5, 0.5], ["C", "2i", 0.0063, 0.4248, 0.6813], ["C", "2i", 0.0984, 0.7299, 0.5891], ["C", "2i", 0.3272, 0.0077, 0.3103], ["C", "2i", 0.4519, 0.2236, 0.5525], ["O", "2i", 0.0181, 0.2654, 0.0303], ["O", "2i", 0.2671, 0.0324, 0.9074], ["O", "2i", 0.4013, 0.4518, 0.163], ["O", "2i", 0.4118, 0.7018, 0.0007], ["N", "2i", 0.0158, 0.3844, 0.7878], ["N", "2i", 0.156, 0.8628, 0.6422], ["N", "2i", 0.2312, 0.0128, 0.1997], ["N", "2i", 0.4271, 0.3536, 0.5842], ["H", "2i", 0.0206, 0.3112, 0.944], ["H", "2i", 0.1478, 0.3315, 0.0972], ["H", "2i", 0.2435, -0.0042, 0.8118], ["H", "2i", 0.262, 0.7227, 0.973], ["H", "2i", 0.3928, 0.125, 0.9355], ["H", "2i", 0.4059, 0.6181, 0.0642], ["H", "2i", 0.4727, 0.4969, 0.2567], ["H", "2i", 0.4995, 0.393, 0.1265]], "relaxed_in": "r²SCAN+rVV10", "starting_structure": "a measured one from the Crystallography Open Database"}, "ground_state": {"method": "r²SCAN+rVV10", "program": "dft", "energy_above_hull_meV_per_atom": 299, "band_gap_eV": 1.73, "band_gap_with_spin_orbit_eV": 1.74, "magnetic_order": "ferromagnetic", "kind_of_order_is_decided_in_this_method": false}, "notes_on_the_results": {"notes": ["With 2% less and more volume (steps of 0.02 in ln V), and the shape and atoms relaxed, in the same magnetic order, the pressure changes by +0.33 and −0.29 GPa, which is a bulk modulus of 15.6 GPa. Each 1% of volume changes a by 0.60%, b by 0.37% and c by 0.18%, and the angles too.", "The r²SCAN+rVV10 gap changes by −64 meV when squeezed and by +65 meV when stretched, so dE/d ln V is 3.23 eV and dE/dP is −207.5 meV per GPa.", "The least direct gap changes by −62 meV when squeezed and by +64 meV when stretched, so its dE/d ln V is 3.15 eV and its dE/dP is −202.2 meV per GPa.", "The integral of the spin density's size, which is 0.12 μB per atom, changes by +0.03% when squeezed and by −0.03% when stretched, so d ln m/d ln V is −0.02. The net moment doesn't change.", "The remaining notes are on the crystal's structure and ground state.", "Its volume ends 7% smaller than in the measured structure from which it began. The calculation leaves out thermal and zero-point expansion.", "The magnetic order is undecided, since the lowest states are too close to rank with confidence."]}, "run_times": {"this_property": ["r²SCAN+rVV10 relaxation in a fixed cell, 11 runs (43 atoms, 84 k-points, spin-polarised): from 46 s (1 step) to 1.8 min (5 steps) on 16 vCPUs (AMD EPYC), summing to 14 min.", "r²SCAN+rVV10 single point with band energies, 3 runs (43 atoms, 84 k-points, bands at 83 k-points, spin-polarised): 52 to 65 s each on 16 vCPUs (AMD EPYC), summing to 3.0 min.", "Together these used 4.6 vCPU-hours."]}}